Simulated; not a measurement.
{"formula": "LaSe2Br2", "space_group": "P-1", "property": "relaxed structure and formation energy", "method": {"name": "r²SCAN+rVV10", "program": "dft"}, "notes": ["DFT took every step of the relaxation. No distortion of lower symmetry was looked for, except any that an order of spins or orbitals brings, so the crystal may be unstable against one.", "The hull is built from a list of measured and predicted phases of these elements, in the same method. Most of those were relaxed by a learned potential and then loosely by DFT, which in a few left the potential's cell as it was.", "A label such as Se1 counts that element's sites, in the structure's order."], "caution": "Some of these results are doubtful; see the notes after them.", "values": {"formation_energy_eV_per_atom": -1.545, "energy_above_hull_meV_per_atom": 91, "cohesive_energy_eV_per_atom": 4.06, "band_gap_eV": 0.78, "gap_is_direct": false, "least_direct_gap_eV": 1.06, "density_g_per_cm3": 4.69, "volume_Å3_per_atom": 32.32, "magnetic_order": "none", "dimensions_of_bonding": 3, "is_polar": false, "nearest_neighbours_Å": {"Se–Se": 2.26, "La–Br": 2.99}, "neighbours": {"La": "5 Br (4 at 2.99 to 3.08 and 1 at 3.60 Å) and 4 Se (2 at 3.08, 1 at 3.14 and 1 at 3.17 Å)", "Se1": "1 Se at 2.26 Å and 2 La at 3.08 and 3.14 Å", "Se2": "1 Se at 2.26 Å and 2 La at 3.08 and 3.17 Å", "Br1": "3 La (1 at 3.05, 1 at 3.08 and 1 at 3.60 Å, the nearest two 100° apart)", "Br2": "2 La at 2.99 and 3.01 Å (105° apart)"}, "lowest_mixture_of_other_formulas": [{"formula": "LaBr3", "space_group": "P6_3/m", "share_of_atoms": 0.533, "formation_energy_eV_per_atom": -2.301, "structure_is_from": "the Materials Project"}, {"formula": "Se", "share_of_atoms": 0.267}, {"formula": "LaSe2", "space_group": "P2_1/c", "share_of_atoms": 0.2, "formation_energy_eV_per_atom": -2.043, "structure_is_from": "the Materials Project"}], "energy_above_that_mixture_meV_per_atom": 91, "lower_form_from_a_second_start": {"space_group": "C2/m", "cell": {"a": 14.465, "b": 5.983, "c": 9.011, "beta": 126.99}, "sites": [["La", "4i", 0.0824, 0, 0.3317], ["Se", "8j", 0.0916, 0.2556, 0.0368], ["Br", "4i", 0.1419, 0, 0.7167], ["Br", "4i", 0.348, 0, 0.5289]]}}, "structure": {"cell": {"a": 7.469, "b": 8.071, "c": 8.077, "alpha": 133.41, "beta": 109.65, "gamma": 86.27}, "sites": [["La", "2i", 0.167, -0.0688, 0.2657], ["Se", "2i", 0.1157, 0.3194, 0.2647], ["Se", "2i", 0.1779, 0.866, 0.8469], ["Br", "2i", 0.1657, 0.3224, 0.7876], ["Br", "2i", 0.4282, 0.7797, 0.4893]], "relaxed_in": "r²SCAN+rVV10", "before_relaxation": {"source": "a calculated one from the Alexandria database", "space_group": "P-1", "cell": {"a": 7.857, "b": 8.221, "c": 8.321, "alpha": 116.55, "beta": 117.9, "gamma": 91.66}, "sites": [["La", "2i", 0.1693, 0.0002, 0.3398], ["Se", "2i", 0.059, 0.2712, 0.1574], ["Se", "2i", 0.2222, 0.9549, 0.9728], ["Br", "2i", 0.1305, 0.2682, 0.6957], ["Br", "2i", 0.4085, 0.7316, 0.3824]]}}, "notes_on_the_results": {"notes": ["The crystal's relaxation moved far from the starting structure.", "Through its 4 Se and 5 Br, La shares a face with 1 La, edges with 3 La, and corners with 2 La.", "The crystal's strongest bonds, judged by their lengths, formed layers before its relaxation, and now form a three-dimensional network. A bond that joins them, La–Br, has shortened from 5.88 to 3.60 Å.", "Started from a learned potential's guess instead, DFT relaxes the crystal into another form, with space group C2/m and 31.14 Å³ per atom, which is 9 meV per atom lower, and which the energy above the hull doesn't count.", "Neighbours in that form: La has 5 Br at 3.00 to 3.17 Å and 4 Se (2 at 3.11 and 2 at 3.14 Å). Se has 1 Se at 2.31 Å and 2 La at 3.11 and 3.14 Å. Br1 has 2 La at 3.00 and 3.03 Å (107° apart). Br2 has 3 La (1 at 3.12 and 2 at 3.17 Å).", "The other values and the later notes are of the crystal, and not of that form.", "The formation energy is relative to double hcp La, trigonal Se and solid Br₂.", "No moments survive from a start with parallel spins.", "The band gap is indirect, from the zone-boundary point k = (0.5, 0, 0) to the zone-boundary point k = (0.5, 0, −0.5). The least direct gap lies at the zone-boundary point k = (0, 0, 0.5). Here k is in the reciprocal axes of the conventional cell.", "At its size, the gap in r²SCAN+rVV10 is typically 20 to 40% too narrow, by our tests, and can be under half the real one."], "on_the_method": {"known_error": "On compounds with a large volume per atom in our tests, it missed measured formation enthalpies by 0.06 eV per atom and volumes by 1.7% on average. Its competing phases and elements may have used any of our builds. Put on one zero, their energies agreed within 0.13 meV per atom in nine of ten, but about one magnetic run in fifty ended in another state."}}, "run_times": {"relaxation_and_ground_state": ["The learned potential PET-MAD, first guess at the structure, which DFT may not use (10 atoms): 23 s on 4 vCPUs (AMD EPYC).", "r²SCAN+rVV10 single point, 8 runs (10 atoms): from 9 s (36 k-points, spin-polarised) to 24 s (120 k-points, spin-polarised, light settings) on 16 vCPUs (Intel Xeon), summing to 2.0 min.", "r²SCAN+rVV10 relaxation, 6 runs (10 atoms): from 13 s (36 k-points, 8 steps) to 88 s (336 k-points, 7 steps) on 16 vCPUs (Intel Xeon), summing to 3.3 min.", "r²SCAN+rVV10 single point with band energies, 2 runs (10 atoms, 80 k-points): 12 s (bands at 103 k-points) and 14 s (bands at 228 k-points) on 16 vCPUs (Intel Xeon).", "Together these used 93 vCPU-minutes."]}}